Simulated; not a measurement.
{"formula": "La2HfSe5", "space_group": "Pnma", "property": "Bader charges", "method": {"name": "r²SCAN, with Bader's analysis of the density", "program": "our DFT code", "known_error": "In our tests on over 100 crystals, our DFT code's and VASP's mean charges of an element differed by 0.01 e in the median, and by about 0.3 e at most, in perchlorates, where our DFT code's match a calculation with all the electrons."}, "notes": ["Sites are numbered by element in the order of the structure's list, and are given only where an element's atoms differ by 0.05 e or more.", "A Bader charge is not an oxidation state: in a salt it's usually smaller, and in an alloy it also counts how the atoms share the space.", "Our own script averages the atoms' charges, and gives any maximum of the density on a bond between two like atoms of a non-metal or metalloid to those atoms.", "The values leave out spin–orbit coupling.", "The remaining notes are on the crystal's structure and ground state.", "The gap in r²SCAN is typically 20 to 30% too narrow, by our tests."], "values": {"mean_charges_e": {"La": 1.84, "Hf": 2.1, "Se": -1.16}, "charges_of_unlike_sites_e": {"Se1": -1.15, "Se2": -1.21, "Se3": -1.2, "Se4": -1.12}, "mean_basin_volumes_Å3": {"La": 21.1, "Hf": 13.5, "Se": 28.9}}, "structure": {"cell": {"a": 12.05, "b": 8.554, "c": 7.77}, "sites": [["La", "8d", 0.1723, -0.0001, 0.0561], ["Hf", "4c", 0.0086, 0.25, 0.5728], ["Se", "4c", 0.0057, 0.25, 0.9414], ["Se", "4c", 0.1898, 0.25, 0.3593], ["Se", "4c", 0.2929, 0.25, 0.8399], ["Se", "8d", 0.0741, 0.5351, 0.6756]], "relaxed_in": "r²SCAN", "starting_structure": "a calculated one from the Materials Project"}, "ground_state": {"method": "r²SCAN", "program": "our DFT code", "energy_above_hull_meV_per_atom": 0, "magnetic_order": "none"}, "run_times": {"this_property": ["Our DFT code, r²SCAN single point with Bader charges (32 atoms, 75 k-points): 37 s on 16 vCPUs (AMD EPYC)."]}}